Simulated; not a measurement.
{"formula": "CoIr5Al6", "space_group": "Cmmm", "property": "orbital make-up of the electronic states", "method": {"name": "r²SCAN, with Löwdin's projections of the states", "program": "our DFT code", "known_error": "In our tests on 61 crystals, our DFT code and VASP agreed within 0.05 eV on a centre and 1 point on a share nine times in ten, but another choice of orbitals often changes a share by 10 to 60% of itself, and typically moves a centre by 0.1 eV, or by 0.3 for an early metal's d and 0.7 for a metal's p."}, "notes": ["Our DFT code projects the states on free atoms' orbitals, made orthogonal by Löwdin's method, and our own script averages over energy, so counts and shares are approximate.", "A shell's centre is the mean energy of the middle 80% of its filled states, over all its element's atoms, and its marks are the means around their 10% and 90% points. Its count includes its share of the bonds, so a formally empty shell has one too.", "Energies are from the Fermi level, and states are counted down to −12 eV, or −17 for Al 3p. A shell may have gaps between its marks, so its centre is a mean and needn't be a level. Weight in a distant band can pull a mark far out, and the centre too.", "Densities of states are of both spins, and are converged to about 5%, except beside narrow peaks and in dips. Those at the Fermi level are averaged over about 0.1 eV, so beside a steep edge they take in its tail.", "The rest of the states lies in shells that aren't named, such as most elements' outer s, or in no orbital, as between the atoms. Most metals' empty p shells aren't projected on, so their neighbours' counts and shares take in part of that weight.", "These states are calculated without spin–orbit coupling, which would split Ir 5d.", "The remaining notes are on the crystal's structure and ground state.", "r²SCAN can give a metal moments that are too large, or that the real one lacks, and can choose the wrong order."], "values": {"filled_shells": {"Co 3d": {"electrons_per_atom": 8.0, "centre_eV": -2.14, "lower_mark_eV": -4.2, "upper_mark_eV": -1.1}, "Ir 5d": {"electrons_per_atom": 8.2, "centre_eV": -3.84, "lower_mark_eV": -6.5, "upper_mark_eV": -1.8}, "Al 3p": {"electrons_per_atom": 2.2, "centre_eV": -5.21, "lower_mark_eV": -9.1, "upper_mark_eV": -1.8}}, "states_at_the_fermi_level_per_eV_per_atom": 0.17, "mean_states_per_eV_per_atom_in_ranges_from_the_fermi_level": {"−1.5 to 0 eV": 0.33, "−0.3 to 0 eV": 0.18, "0 to 0.3 eV": 0.18, "0 to 1.5 eV": 0.36}, "shares_at_the_fermi_level_percent": {"Ir 5d": 44, "Al 3p": 25, "Co 3d": 14, "the rest": 17}, "states_at_the_fermi_level_per_eV_per_atom_of_its_element": {"Co 3d": 0.29, "Ir 5d": 0.18, "Al 3p": 0.087}}, "structure": {"cell": {"a": 4.214, "b": 12.644, "c": 5.928}, "sites": [["Co", "2a", 0, 0, 0], ["Ir", "2d", 0, 0, 0.5], ["Ir", "4i", 0, 0.3339, 0], ["Ir", "4j", 0, 0.3329, 0.5], ["Al", "4l", 0, 0.5, 0.2417], ["Al", "8n", 0, 0.1636, 0.2452]], "relaxed_in": "r²SCAN", "starting_structure": "a calculated one from the Alexandria database"}, "ground_state": {"method": "r²SCAN", "program": "our DFT code", "energy_above_hull_meV_per_atom": 0, "magnetic_order": "ferromagnetic"}, "notes_on_the_results": {"notes": ["Within 1.5 eV of the Fermi level the density of states, per eV and atom and averaged over about 0.1 eV, is highest (0.77) at the lower end of that range. Within 1.5 eV of the Fermi level it is lowest (0.17) at −0.55 eV."]}, "run_times": {"this_property": ["Our DFT code, r²SCAN single point with density of states (12 atoms, 486 k-points, 3,179-point k-mesh for the density of states, spin-polarised): 73 s on 16 vCPUs (AMD EPYC)."]}}